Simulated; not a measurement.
{"title": "On ZnF₂(110) with one added ZnF₂ unit, Hhfac hands one hfac to one Zn atom, and leaves with one of the surface's halogen atoms", "sort": "barrier of a ligand exchange", "process": "A model of a step in thermal atomic layer etching. Materials and reagents are varied systematically, so this pair needn't be a known or workable etch.", "equation": "F* + Hhfac → hfac* + HF", "notation": "A star marks what is bound to the surface. Each gas is the one written molecule, though some would condense or form dimers, as those of Al and Ga do strongly. hfac is hexafluoroacetylacetonate.", "surface": "ZnF₂(110) with one added ZnF₂ unit. The reacting atom is the added Zn. It starts with 5 F as neighbours, of which no F is terminal. Only paths that hand the ligand to that atom were searched.", "series": [{"series": "On fluorides and fluorinated surfaces, Hhfac hands one hfac to a metal atom, and leaves with one of the surface's halogen atoms", "what_changes": "the surface", "here": "ZnF₂(110) with one added ZnF₂ unit"}, {"series": "On surfaces of ZnF₂, Hhfac hands one hfac to a metal atom, and leaves with one of the surface's halogen atoms", "what_changes": "the face or the site", "here": "ZnF₂(110) with one added ZnF₂ unit"}, {"series": "On ZnF₂(110) with one added ZnF₂ unit, HL hands one L to one Zn atom, and leaves with one of the surface's halogen atoms", "what_changes": "the ligand L", "here": "hfac"}], "method": {"slab": "The slab was cut from the crystal, at r²SCAN+rVV10's lattice, as a stoichiometric and nonpolar one whose ending the learned potential PET-MAD chose. Both its sides were relaxed in r²SCAN+rVV10 before its lowest atoms were held. One formula unit was then put on top, in the lowest place that the potential found, as a model of a rough surface. For this record DFT relaxed all but the 40 held atoms of the slab's 147 (Zn₄₉F₉₈), in a periodic cell of 13.24 by 14.13 Å at 62° (1.65 nm²) that is 27.5 Å high.", "dft": "Plane-wave PAW DFT, with a cutoff of 570 eV (around which the plane waves fade out), the Γ point alone, Gaussian smearing of 0.02 eV and a dipole correction. Each gas is one molecule in a box, at the same cutoff. Structures were converged on r²SCAN+rVV10's own forces, to 0.03 eV/Å unless a doubt says otherwise, by our optimiser, in which a learned potential only chooses the next point. Each energy is then a single point with a search for lower electronic states, magnetic ones included. The values in HSE06-D3(BJ), rev-vdW-DF2, RPBE and ωB97M-V are such single points on r²SCAN+rVV10's structures, and not those methods' own minima or saddles. RPBE has no dispersion term, so can put a state that dispersion binds, as it does a large adsorbed molecule, far too high.", "search": "Paths were searched with the potential PET-MAD (PET-MAD-S 1.6, learned from r²SCAN without spin), with D3(BJ) added. From 32 choices of reacting atoms it relaxed 224 poses with the bonds half made, tried to climb from 43 of them to saddles, and drove the bonds from 20 other starts, and found 7 paths, repeats included. The choices were of these sorts: H goes to a bridging F of the same Zn atom; H goes to a bridging F that isn't bonded to that Zn atom. One of the lowest paths was then tried in DFT. Each saddle has a negative curvature in DFT, and was followed down on both sides. A lower path, or another reaction altogether, may exist. Any barrier between the gas and the path's start wasn't searched for in DFT. Where a path's products lie above its saddle, it was ranked mostly by their energy in the potential. The potential also searched for deeper bound states, from about 30 starts in which the ligand had already passed.", "zero_point_terms": "They are harmonic, from the vibrations of 12 atoms at and around the reacting bonds, with all the others held. None is given for a value whose free molecule isn't wholly among those atoms.", "warnings": "The optimiser's points go through the program's interface for dynamics, which can warn of a trajectory's energy whenever the search jumps to an unrelated structure. A real change of electronic state at a given structure shows against its single point, and is then listed as a doubt."}, "known_errors": ["This sort missed our check against the temperatures at which chlorosilanes begin to exchange Cl for F on fluoride powders, which tests only an order. Over 14 cases, the path's highest point over the free reagent in r²SCAN+rVV10 put 16 of 22 like pairs (73%) in the measured order, where the mark was 75% and chance gives 50%. No other reagent or sort of surface was tested. Si(CH₃)₄, which doesn't react, lay above SiCl₄ on 5 of the 5 fluorides that have both values, where the mark was 5 of 6. No single step's measured barrier was found.", "A search with twice the effort and another seed led DFT to a highest saddle or a product over 0.1 eV lower in 8 of 28 repeated cases (by up to 1.19 eV), and to another sort of outcome in 3. On bare oxides alone, it found a lower one in 4 of 7. A finer k-mesh changed 14 cases' energies by 0.003 eV on average (0.4% of their mean size), and by at most 0.01.", "Molecules and crystals passed our check of the changes between like cases, against measured or tabulated enthalpies, which include the vibrations that these energies lack. r²SCAN+rVV10's mean errors, with their shares of the enthalpies' mean size, were 0.17 eV (5%) for 19 sublimations of halides, 0.10 eV (9%) for 13 gaseous dimers and adducts, 0.31 eV (33%) for 9 gas reactions that each exchange two to four F for Cl (half of it from InF₃ alone) and 0.33 eV (35%) for 4 reactions that form gaseous acetylacetonates. In the first two groups its values mostly lie above the enthalpies. On r²SCAN+rVV10's structures the four shares were 4, 8, 50 and 52% in HSE06-D3(BJ); 11, 10, 39 and 46% in rev-vdW-DF2; 43, 42, 41 and 53% in RPBE; 4, 5, 35 and 24% in ωB97M-V.", "Energies are electronic ones, extrapolated to no smearing, with no zero-point, thermal or entropy terms and no spin–orbit coupling. They hold for this slab and coverage, and the slab's size wasn't varied for this case."], "reacting_bonds": {"site_and_mechanism": "H goes to a bridging F of the same Zn atom", "bonds_to_form": ["O149–Zn145", "H148–F146"], "bonds_to_break": ["H148–O161"], "bonds_free_to_break_or_stay": ["F146–Zn145"]}, "outcome": "One saddle was found on the path. Off this path, a larger rise is the leaving molecule's desorption (with any later settling of the surface), after the exchange, from the most strongly bound state that a separate search found.", "values": [{"quantity": "barrier", "definition": "The energy of the saddle less that of the adsorbed complex. The path itself starts 0.38 eV above the latter, and no barrier between those two was calculated.", "eV": {"r²SCAN+rVV10": 0.68, "HSE06-D3(BJ)": 0.56, "rev-vdW-DF2": 0.54, "RPBE": 0.06, "ωB97M-V": 0.66}, "agreement": "The slab's 4 methods with dispersion span 0.14 eV, or 21% of r²SCAN+rVV10's value.", "zero_point_term_to_add_eV": {"r²SCAN+rVV10": -0.06}}, {"quantity": "saddle's energy from the gas", "definition": "The energy of the saddle less that of the reactants apart. It's negative where the saddle lies below the gas's level.", "eV": {"r²SCAN+rVV10": -0.84, "HSE06-D3(BJ)": -0.69, "rev-vdW-DF2": -0.65, "RPBE": -0.01, "ωB97M-V": -0.75}, "agreement": "The slab's 4 methods with dispersion agree on the sign, and span 0.19 eV, or 23% of r²SCAN+rVV10's value."}, {"quantity": "reverse barrier", "definition": "The energy of the saddle less that of the path's end.", "eV": {"r²SCAN+rVV10": 0.51, "HSE06-D3(BJ)": 0.46, "rev-vdW-DF2": 0.43, "RPBE": 0.09, "ωB97M-V": 0.49}, "agreement": "The slab's 4 methods with dispersion span 0.08 eV, or 16% of r²SCAN+rVV10's value.", "zero_point_term_to_add_eV": {"r²SCAN+rVV10": -0.04}}, {"quantity": "adsorption energy", "definition": "The energy of the adsorbed complex less that of the reactants apart. It's negative where the gas binds, before it reacts. Only places near the reacting sites were searched.", "eV": {"r²SCAN+rVV10": -1.52, "HSE06-D3(BJ)": -1.25, "rev-vdW-DF2": -1.19, "RPBE": -0.07, "ωB97M-V": -1.42}, "agreement": "The slab's 4 methods with dispersion agree on the sign, and span 0.33 eV, or 22% of r²SCAN+rVV10's value. RPBE, without dispersion, has the same sign as r²SCAN+rVV10."}, {"quantity": "reaction energy", "definition": "The energy of the products apart less that of the reactants apart. It's negative where the step releases energy. The surface after was relaxed from this path's end, and may not be in its lowest form.", "eV": {"r²SCAN+rVV10": -0.97, "HSE06-D3(BJ)": -0.83, "rev-vdW-DF2": -0.73, "RPBE": 0.0, "ωB97M-V": -0.93}, "agreement": "The slab's 4 methods with dispersion agree on the sign, and span 0.24 eV, or 25% of r²SCAN+rVV10's value."}, {"quantity": "reaction energy before anything leaves", "definition": "The energy of the path's end less that of the reactants apart.", "eV": {"r²SCAN+rVV10": -1.35, "HSE06-D3(BJ)": -1.15, "rev-vdW-DF2": -1.08, "RPBE": -0.09, "ωB97M-V": -1.25}, "agreement": "The slab's 4 methods with dispersion agree on the sign, and span 0.27 eV, or 20% of r²SCAN+rVV10's value. RPBE, without dispersion, has the same sign as r²SCAN+rVV10."}, {"quantity": "desorption energy of what leaves", "definition": "The energy of the products apart less that of the path's end. It includes the surface's relaxation afterwards, and no barrier to it was searched for.", "eV": {"r²SCAN+rVV10": 0.38, "HSE06-D3(BJ)": 0.32, "rev-vdW-DF2": 0.35, "RPBE": 0.09, "ωB97M-V": 0.31}, "agreement": "The slab's 4 methods with dispersion agree on the sign, and span 0.07 eV, or 18% of r²SCAN+rVV10's value. RPBE, without dispersion, has the same sign as r²SCAN+rVV10.", "zero_point_term_to_add_eV": {"r²SCAN+rVV10": -0.08}}, {"quantity": "energy of the deepest bound state that a separate search found", "definition": "From the reactants apart. The potential proposed it, and DFT relaxed it. The way into it wasn't calculated. In it the exchange is done, and the molecule that is to leave is still adsorbed. It has the bonds Zn27–F146 2.04, Zn42–F160 2.29, Zn43–O161 2.15, Zn145–O149 1.93, Zn145–O161 2.10 and F146–H148 1.02 Å.", "eV": {"r²SCAN+rVV10": -2.13, "HSE06-D3(BJ)": -1.8, "rev-vdW-DF2": -1.7, "RPBE": -0.53, "ωB97M-V": -1.98}, "agreement": "The slab's 4 methods with dispersion agree on the sign, and span 0.43 eV, or 20% of r²SCAN+rVV10's value. RPBE, without dispersion, has the same sign as r²SCAN+rVV10."}, {"quantity": "rise from that state", "definition": "The energy of the leaving gas and the surface after the step, less that state's. It is the leaving molecule's desorption (with any later settling of the surface), after the exchange, from the most strongly bound state that a separate search found. It matters only if the molecule reaches that state. The other values count from the path's own states.", "eV": {"r²SCAN+rVV10": 1.16, "HSE06-D3(BJ)": 0.97, "rev-vdW-DF2": 0.97, "RPBE": 0.53, "ωB97M-V": 1.04}, "agreement": "The slab's 4 methods with dispersion span 0.19 eV, or 16% of r²SCAN+rVV10's value."}], "rate_constants": {"about": "log₁₀ of rates in s⁻¹ over one saddle at one site, by harmonic transition-state theory. Each takes its method's energies, and r²SCAN+rVV10's quantum vibrations of the atoms that the zero-point terms cover, with those under 50 cm⁻¹ raised to that. The spread is that of the methods with dispersion. It isn't the whole error, since tunnelling, other paths, anharmonic motion and the other atoms' entropy are left out. None is given where a barrier is too low for the theory, or from a molecule that the method binds by under 3kT. They haven't been checked against measurements, and aren't rates of growth or etching.", "tables": [{"of": "From the adsorbed complex over the saddle. The molecule can desorb instead, so this doesn't rank gases by how readily they react.", "rates": [{"celsius": 150, "log10_per_second": {"r²SCAN+rVV10": 5.3, "HSE06-D3(BJ)": 6.7, "rev-vdW-DF2": 6.9, "RPBE": null, "ωB97M-V": 5.5}, "spread_in_decades": 1.6}, {"celsius": 250, "log10_per_second": {"r²SCAN+rVV10": 6.7, "HSE06-D3(BJ)": 7.9, "rev-vdW-DF2": 8.0, "RPBE": null, "ωB97M-V": 6.9}, "spread_in_decades": 1.3}, {"celsius": 350, "log10_per_second": {"r²SCAN+rVV10": 7.7, "HSE06-D3(BJ)": 8.7, "rev-vdW-DF2": 8.8, "RPBE": null, "ωB97M-V": 7.8}, "spread_in_decades": 1.1}]}, {"of": "Backwards from the path's end over the saddle. The molecule can desorb instead, so this doesn't rank gases by how readily they react.", "rates": [{"celsius": 150, "log10_per_second": {"r²SCAN+rVV10": 6.8, "HSE06-D3(BJ)": 7.5, "rev-vdW-DF2": 7.8, "RPBE": null, "ωB97M-V": 7.1}, "spread_in_decades": 1.0}, {"celsius": 250, "log10_per_second": {"r²SCAN+rVV10": 8.0, "HSE06-D3(BJ)": 8.4, "rev-vdW-DF2": 8.7, "RPBE": null, "ωB97M-V": 8.2}, "spread_in_decades": 0.7}, {"celsius": 350, "log10_per_second": {"r²SCAN+rVV10": 8.7, "HSE06-D3(BJ)": 9.1, "rev-vdW-DF2": 9.4, "RPBE": null, "ωB97M-V": 8.9}, "spread_in_decades": 0.7}]}]}, "states": {"about": "All of these are r²SCAN+rVV10's, unless a key names another method. An atom's number is its place in the cell, and a bonded neighbour is any atom within about 1.3 times the sum of the covalent radii, which at a saddle can be a mere contact. Energies count from the surface before the step, with any arriving gas far away. An imaginary wavenumber is from DFT's curvature along a direction that the optimiser's model gave, so its size is a lower limit. Stiff vibrations are the harmonic ones above 1300 cm⁻¹, of the atoms around the reacting bonds alone. A slab's gap and edges are those of the whole thin slab at its k-points, surface states and underside included, so they aren't the material's own. Where a molecule has no bound empty level, its LUMO is a state of its box. The dipole is the whole cell's, and is positive where its positive end is on top.", "in_order": [{"state": "the surface before the step", "is": "a minimum", "lengths_Å": {"F146–Zn145": 1.9}, "bonded_neighbours_Å": {"Zn145": "F146 1.90, F147 1.90, F131 2.05, F130 2.05, F100 2.15", "F146": "Zn145 1.90, Zn43 1.94"}, "bader_charges_e": {"Zn145": 1.5, "F146": -0.74}, "gap_eV": {"r²SCAN+rVV10": 3.8, "HSE06-D3(BJ)": 5.57}, "band_edges_from_the_vacuum_eV": {"r²SCAN+rVV10": {"highest_filled": -8.19, "lowest_empty": -4.39}, "HSE06-D3(BJ)": {"highest_filled": -9.48, "lowest_empty": -3.91}}, "dipole_e_Å": 0.12}, {"state": "the arriving gas", "is": "a molecule of C₅H₂O₂F₆", "lengths_Å": {"H148–O161": 1.01}, "stiff_vibrations_per_cm": [1388, 1543, 1665, 2895], "bonded_neighbours_Å": {"H148": "O161 1.01", "O149": "C150 1.23", "O161": "H148 1.01, C156 1.31"}, "bader_charges_e": {"H148": 0.65, "O149": -1.15, "O161": -1.16}, "homo_lumo_gap_eV": {"r²SCAN+rVV10": 3.76, "HSE06-D3(BJ)": 4.67}}, {"state": "the adsorbed complex", "is": "a minimum off the path, the lowest that was found with the gas whole, which may lie at another site", "energy_eV": -1.52, "lengths_Å": {"H148–O161": 1.01, "O149–Zn145": 1.96, "H148–F146": 1.51}, "stiff_vibrations_per_cm": [1370, 1473, 1623, 2929], "bonded_neighbours_Å": {"Zn145": "F147 1.90, F146 2.01, F131 2.04, F130 2.26, O149 1.96", "F146": "Zn43 1.96, Zn145 2.01", "H148": "O161 1.01", "O149": "C150 1.25, Zn145 1.96", "O161": "H148 1.01, C156 1.29"}, "bader_charges_e": {"Zn145": 1.51, "F146": -0.76, "H148": 0.69, "O149": -1.21, "O161": -1.2, "sum over the atoms from the gas": 0.03}, "gap_eV": {"r²SCAN+rVV10": 3.41, "HSE06-D3(BJ)": 4.3}, "dipole_e_Å": 0.28}, {"state": "the path's start", "is": "a minimum", "energy_eV": -1.14, "lengths_Å": {"O149–Zn145": 2.0, "H148–F146": 4.01, "H148–O161": 0.97, "F146–Zn145": 1.9}}, {"state": "the saddle", "is": "a saddle", "energy_eV": -0.84, "lengths_Å": {"O149–Zn145": 2.02, "H148–F146": 1.28, "H148–O161": 1.08, "F146–Zn145": 2.47}, "angles_deg": {"F146–Zn145–O149": 134, "O161–H148–F146": 147, "Zn145–F146–H148": 70}, "imaginary_wavenumber_per_cm": 99, "stiff_vibrations_per_cm": [1461, 1624, 2039], "bonded_neighbours_Å": {"Zn145": "F147 1.94, F130 1.99, F131 2.07, O149 2.02, O161 2.24", "F146": "Zn43 1.93", "H148": "O161 1.08", "O149": "C150 1.24, Zn145 2.02", "O161": "H148 1.08, C156 1.30, Zn145 2.24"}, "bader_charges_e": {"Zn145": 1.5, "F146": -0.76, "H148": 0.7, "O149": -1.17, "O161": -1.22}, "gap_eV": {"r²SCAN+rVV10": 3.41, "HSE06-D3(BJ)": 4.36}, "dipole_e_Å": 0.43, "other_bonds_since_the_reactants": "F100–Zn145 parted"}, {"state": "the path's end", "is": "a minimum", "energy_eV": -1.35, "lengths_Å": {"O149–Zn145": 1.98, "H148–F146": 1.0, "H148–O161": 1.41, "F146–Zn145": 3.31}, "stiff_vibrations_per_cm": [1438, 1620, 2584], "bonded_neighbours_Å": {"Zn145": "F147 1.89, F131 2.01, F130 2.15, O149 1.98, O161 2.06", "F146": "H148 1.00, Zn43 2.03", "H148": "F146 1.00", "O149": "C150 1.25, Zn145 1.98", "O161": "C156 1.28, Zn145 2.06"}, "bader_charges_e": {"Zn145": 1.48, "F146": -0.75, "H148": 0.73, "O149": -1.18, "O161": -1.21}, "gap_eV": {"r²SCAN+rVV10": 3.43, "HSE06-D3(BJ)": 4.3}, "dipole_e_Å": 0.45, "other_bonds_since_the_reactants": "Zn145–O161 formed, and F100–Zn145 parted"}, {"state": "the surface after the step", "is": "a minimum", "lengths_Å": {"O149–Zn145": 1.93}, "stiff_vibrations_per_cm": [1468, 1631], "bonded_neighbours_Å": {"Zn145": "F147 1.91, F131 2.04, F130 2.22, F100 2.28, O149 1.93, O161 2.09", "O149": "C150 1.25, Zn145 1.93", "O161": "C156 1.28, Zn145 2.09, Zn43 2.16"}, "bader_charges_e": {"Zn145": 1.48, "O149": -1.18, "O161": -1.21}, "gap_eV": {"r²SCAN+rVV10": 3.42, "HSE06-D3(BJ)": 4.28}, "band_edges_from_the_vacuum_eV": {"r²SCAN+rVV10": {"highest_filled": -7.77, "lowest_empty": -4.35}, "HSE06-D3(BJ)": {"highest_filled": -8.28, "lowest_empty": -4.0}}, "dipole_e_Å": 0.28, "other_bonds_since_the_reactants": "Zn42–F160, Zn43–O161 and Zn145–O161 formed"}, {"state": "the leaving gas", "is": "a molecule of HF", "lengths_Å": {"H148–F146": 0.92}, "stiff_vibrations_per_cm": [4093], "bonded_neighbours_Å": {"F146": "H148 0.92", "H148": "F146 0.92"}, "bader_charges_e": {"F146": -0.72, "H148": 0.72}, "homo_lumo_gap_eV": {"r²SCAN+rVV10": 9.74, "HSE06-D3(BJ)": 10.74}}]}, "structures": {"about": "Positions in Å of the reacting groups and the atoms that hold them, with the vacuum along +z. The minima and saddles are r²SCAN+rVV10's. The slab is periodic in its plane, so two bonded atoms may be printed a cell apart.", "the path's start": "Zn43 9.95 6.21 13.95; F130 13.11 6.45 15.11; F131 13.10 9.24 15.02; Zn145 11.73 7.75 15.98; F146 10.42 6.38 15.83; F147 10.40 9.18 15.74; H148 9.41 9.51 18.11; O149 12.80 8.30 17.58; C150 13.15 9.49 17.62; C151 14.68 9.73 17.65; F152 15.12 9.56 18.90; F153 15.32 8.87 16.85; F154 15.00 10.97 17.26; C155 12.30 10.63 17.61; C156 10.96 10.54 17.77; C157 10.05 11.71 17.40; F158 10.46 12.32 16.27; F159 8.80 11.29 17.22; F160 10.05 12.63 18.37; O161 10.36 9.50 18.31; H162 12.72 11.58 17.30", "the saddle": "Zn43 9.94 6.23 13.89; F130 13.06 6.50 15.20; F131 13.17 9.22 15.04; Zn145 12.02 7.91 16.14; F146 10.28 6.18 15.79; F147 10.51 9.07 15.80; H148 10.20 6.65 16.98; O149 12.86 8.76 17.77; C150 12.18 9.41 18.58; C151 12.93 10.60 19.21; F152 14.07 10.18 19.75; F153 13.20 11.50 18.26; F154 12.21 11.21 20.17; C155 10.81 9.23 18.90; C156 10.10 8.18 18.39; C157 8.59 8.07 18.53; F158 8.04 9.23 18.89; F159 8.06 7.68 17.37; F160 8.28 7.15 19.46; O161 10.69 7.18 17.79; H162 10.30 9.98 19.49", "the path's end": "Zn43 9.87 6.23 13.88; F130 13.10 6.44 15.02; F131 13.20 9.24 15.03; Zn145 12.25 7.97 16.26; F146 9.53 6.13 15.88; F147 10.64 8.90 15.90; H148 10.28 6.14 16.53; O149 13.89 7.77 17.34; C150 14.33 6.63 17.62; C151 15.87 6.55 17.67; F152 16.33 6.51 16.37; F153 16.39 7.62 18.24; F154 16.32 5.46 18.28; C155 13.61 5.44 17.81; C156 12.24 5.37 17.60; C157 11.52 4.03 17.80; F158 12.34 3.02 18.06; F159 10.65 4.15 18.82; F160 10.80 3.73 16.70; O161 11.48 6.34 17.26; H162 14.14 4.53 18.06", "the deeper bound state": "Zn27 16.65 9.37 13.91; Zn42 9.97 3.11 13.80; Zn43 9.97 6.22 13.96; F100 11.32 7.75 13.76; F130 13.15 6.40 15.07; F131 13.16 9.20 15.08; Zn145 11.83 7.94 15.98; F146 17.40 9.35 15.80; F147 10.42 9.21 15.82; H148 18.40 9.35 15.63; O149 12.66 7.57 17.68; C150 12.47 6.50 18.30; C151 13.44 6.32 19.49; F152 14.68 6.12 19.01; F153 13.45 7.41 20.26; F154 13.12 5.27 20.26; C155 11.53 5.49 18.06; C156 10.64 5.47 17.00; C157 9.63 4.31 16.99; F158 9.55 3.68 18.15; F159 8.43 4.73 16.64; F160 10.03 3.35 16.07; O161 10.53 6.30 16.04; H162 11.49 4.68 18.76"}, "run_times": ["search for a molecule's low forms with the learned potential OrbMol-v2, 2 runs (2 to 15 atoms): 16 to 82 s each on 8 vCPUs (AMD EPYC).", "search for the step's paths with the learned potential PET-MAD and D3(BJ) (162 atoms): 8,414 s on 16 vCPUs (AMD EPYC).", "r²SCAN+rVV10 relaxation, with the learned potential PET-MAD choosing the steps, 11 runs (147 to 162 atoms): 62 to 753 s each on 16 vCPUs (AMD EPYC, AMD EPYC 9755, Intel Xeon).", "r²SCAN+rVV10 single point, with a search for lower electronic states, 14 runs (147 to 162 atoms): 62 to 302 s each on 16 vCPUs (AMD EPYC, AMD EPYC 9755, Intel Xeon, Intel Xeon 6975P-C).", "r²SCAN+rVV10 relaxation of a molecule in the DFT code, with the learned potential PET-MAD choosing the steps, 3 runs (2 to 15 atoms): 15 to 44 s each on 8 vCPUs (AMD EPYC, Intel Xeon).", "r²SCAN+rVV10 single point of a molecule in the DFT code, with a search for lower electronic states, 4 runs (2 to 15 atoms): 14 to 38 s each on 8 vCPUs (AMD EPYC).", "r²SCAN+rVV10 search for saddles and their ends in the DFT code, with the learned potential PET-MAD choosing the steps (162 atoms): 5,131 s on 16 vCPUs (Intel Xeon).", "rev-vdW-DF2 single point of a molecule in the DFT code, with a search for lower electronic states, 3 runs (2 to 15 atoms): 14 to 22 s each on 8 vCPUs (AMD EPYC).", "RPBE single point of a molecule in the DFT code, with a search for lower electronic states, 3 runs (2 to 15 atoms): 8 to 12 s each on 8 vCPUs (AMD EPYC).", "HSE06-D3(BJ) single point of a molecule in the DFT code, with a search for lower electronic states, 2 runs (15 atoms): 17 to 19 s each on one H200.", "ωB97M-V single point of a molecule in the DFT code, with a search for lower electronic states, 2 runs (15 atoms): 18 to 22 s each on one H200.", "HSE06-D3(BJ) single point of a molecule in the DFT code, with a search for lower electronic states, 2 runs (2 atoms): 13 to 19 s each on 8 vCPUs (AMD EPYC).", "ωB97M-V single point of a molecule in the DFT code, with a search for lower electronic states, 2 runs (2 atoms): 36 to 66 s each on 8 vCPUs (AMD EPYC).", "rev-vdW-DF2 single point, with a search for lower electronic states, 4 runs (147 to 162 atoms): 76 to 197 s each on 16 vCPUs (AMD EPYC, Intel Xeon).", "RPBE single point, with a search for lower electronic states, 4 runs (147 to 162 atoms): 43 to 138 s each on 16 vCPUs (AMD EPYC, Intel Xeon).", "HSE06-D3(BJ) single point, with a search for lower electronic states, 2 runs (147 to 162 atoms): 21 to 22 s each on one H100.", "ωB97M-V single point, with a search for lower electronic states, 3 runs (147 to 162 atoms): 42 to 82 s each on one H100.", "rev-vdW-DF2 single points on 4 structures in the DFT code, with a search for lower electronic states (162 atoms): 653 s on 16 vCPUs (Intel Xeon).", "RPBE single points on 4 structures in the DFT code, with a search for lower electronic states (162 atoms): 545 s on 16 vCPUs (Intel Xeon).", "HSE06-D3(BJ) single points on 4 structures in the DFT code, with a search for lower electronic states (162 atoms): 75 s on one H100.", "ωB97M-V single points on 4 structures in the DFT code, with a search for lower electronic states (162 atoms): 280 s on one H100.", "r²SCAN+rVV10 force constants by finite differences in the DFT code, 5 runs (147 to 162 atoms): 637 to 1,695 s each on 16 vCPUs (AMD EPYC, Intel Xeon, Intel Xeon 6975P-C).", "r²SCAN+rVV10 force constants by finite differences in the DFT code, 2 runs (2 to 15 atoms): 41 to 146 s each on 8 vCPUs (AMD EPYC).", "search for bound states with the learned potential PET-MAD and D3(BJ) (162 atoms): 365 s on 16 vCPUs (Intel Xeon).", "HSE06-D3(BJ) single point, with a search for lower electronic states, 2 runs (147 to 160 atoms): 349 to 594 s each on 16 vCPUs (AMD EPYC, Intel Xeon).", "ωB97M-V single point, with a search for lower electronic states (147 atoms): 1,938 s on 16 vCPUs (Intel Xeon).", "search for low forms with the learned potential PET-MAD and D3(BJ) (160 atoms): 3,560 s on 16 vCPUs (AMD EPYC).", "a run of the DFT code that needed more memory (160 atoms): 1,313 s on 16 vCPUs (AMD EPYC).", "r²SCAN+rVV10 relaxation of a molecule in the DFT code, with the learned potential OrbMol-v2 choosing the steps, 2 runs (2 to 15 atoms): 12 to 27 s each on 16 vCPUs (AMD EPYC).", "r²SCAN+rVV10 single point of a molecule in the DFT code, with a search for lower electronic states (15 atoms): 29 s on 16 vCPUs (AMD EPYC).", "rev-vdW-DF2 single point of a molecule in the DFT code, with a search for lower electronic states (15 atoms): 20 s on 16 vCPUs (AMD EPYC).", "RPBE single point of a molecule in the DFT code, with a search for lower electronic states (15 atoms): 13 s on 16 vCPUs (AMD EPYC)."]}